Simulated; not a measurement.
{"formula": "MoS2", "space_group": "P6_3/mmc", "property": "point defect", "of": {"defect": "Ag on Mo's site"}, "method": {"name": "r²SCAN+rVV10 supercell at one k-point, searched from several starting structures in PBEsol, corrected for its size, and set against HSE06's band edges, with the energies of the states that are stable or nearly so from a larger supercell of 114 atoms", "program": "VASP 6.6.1, with our DFT code for the band edges and the permittivity, and pydefect 0.10.1 for the correction", "known_error": "Twenty-nine levels of Ti to Cu, nearly all in tetrahedral semiconductors, were 0.2 eV from measured ones on average, but both in gaps of over 3.5 eV were 0.8 too high; formation energies were 0.5 eV off for Schottky and Frenkel pairs, nearly all in halides, and a like calculation of neutral oxygen vacancies was 0.8 eV off; those tests had no larger supercell and no 4d or 5d guest."}, "notes": ["Charges from +1 to −4 were calculated, in a supercell of 54 atoms whose images lie 9.5 Å apart. There, at one mean-value k-point, away from Γ, VASP relaxed 29 defect structures with PBEsol, and then, with r²SCAN+rVV10, the best at each charge that the defect held. A relaxation stops, often at its first step in the second functional, once it is predicted to gain under 4 meV more in the first or 8 meV in the second, and that gain is counted. One that runs out of steps may have up to 50 meV left. The size correction (after Kumagai and Oba) uses a static permittivity of 5.8 to 14.8 by axis."], "caution": "Some of these results are doubtful; see the notes after them.", "values": {"host_band_gap_eV": 1.47, "stable_charges": [0, -1, -2], "transition_levels": [{"charges": "0/-1", "above_valence_band_eV": 0.62, "below_conduction_band_eV": 0.85}, {"charges": "-1/-2", "above_valence_band_eV": 1.12, "below_conduction_band_eV": 0.35}], "formation_energy_with_fermi_level_at_valence_band_top_eV": {"+1": 4.25, "0": 4.23, "-1": 4.86, "-2": 5.98, "-3": 7.65, "-4": 9.69}, "formation_energy_with_fermi_level_in_mid_gap_eV": 4.12, "growth_for_these_energies": {"favours_the_defect": "most", "chemical_potentials_from_elements_at_0_K_eV": {"Ag": -0.12, "Mo": -2.82}, "in_equilibrium_with": ["solid AgS₂ (structure by analogy)"]}, "capture_of_a_carrier": {"charge_before": 0, "captures": "electron", "zero_phonon_line_eV": 0.85, "relaxation_energy_eV": 0.05, "mean_phonon_energy_meV": null, "huang_rhys_factor": null, "classical_barrier_to_nonradiative_capture_eV": null, "emission_peak_if_radiative_eV": 0.8, "emission_width_at_300_K_eV": 0.12}}, "structure": {"cell": {"a": 3.173, "c": 12.435}, "sites": [["Mo", "2c", "1/3", "2/3", 0.25], ["S", "4f", "1/3", "2/3", 0.6249]], "relaxed_in": "r²SCAN+rVV10", "starting_structure": "a measured one from the Crystallography Open Database"}, "ground_state": {"method": "r²SCAN+rVV10", "program": "our DFT code", "energy_above_hull_meV_per_atom": 0, "magnetic_order": "none"}, "notes_on_the_results": {"notes": ["Aligned by the mean electrostatic potential, HSE06's valence-band top lies 0.28 eV below r²SCAN+rVV10's, and its conduction-band bottom 0.18 eV above r²SCAN+rVV10's, whose gap is 1.02 eV with the supercell's settings. Unless it is said below, a deep level stays put while those edges move, so its depth changes by that edge's shift.", "With r²SCAN+rVV10, VASP also relaxed the states that are stable or nearly so in a larger supercell, of 114 atoms whose images lie 13.8 Å apart, and corrected them likewise. That changed their energies by +0.10 eV at +1, +0.01 eV at 0, −0.03 eV at −1, −0.08 eV at −2, +0.09 eV at −3 and +0.43 eV at −4. The results include those changes, while the structures, the relaxation that follows a capture and any other state's energy are the first cell's. Counting from the valence-band top, the first cell alone gave (+1/0) at 0.08 eV; (0/−1) at 0.66 eV; (−1/−2) at 1.17 eV.", "No positive state was found to be stable in the gap (though the crossing (+1/0) lies only 0.01 eV inside the valence band).", "At a charge of −2, with one unpaired electron and 43% of the atoms' spin on two Mo, it has 6 S at 2.50 to 2.73 Å and 2 Mo at 2.94 to 3.04 Å, where Mo had 6 S at 2.40 Å and 1 Mo at 3.17 Å. At a charge of −1, with two unpaired electrons and 78% of the atoms' spin on four Mo, one Ag and three S, it has 6 S at 2.46 to 2.75 Å and 1 Mo at 3.00 Å, where Mo had 6 S at 2.40 Å and 1 Mo at 3.17 Å, and lies 0.3 Å off the site. At a charge of 0, with three unpaired electrons and 75% of the atoms' spin on five Mo, one Ag and two S, it has 6 S at 2.47 to 2.78 Å and 1 Mo at 3.01 Å, where Mo had 6 S at 2.40 Å and 1 Mo at 3.17 Å.", "At a charge of 0 the defect can capture an electron from the conduction-band bottom, which frees 0.85 eV. The atoms then move, by 1.8 amu^½ Å in mass-weighted distance, and give 0.05 eV to phonons, so the emission peaks at 0.80 eV. They relax too little within the cell for the phonons' energy to be told from noise, but by a classical estimate the band is 0.12 eV wide at half its height at 300 K. As it came, that energy is 33 meV, for a Huang–Rhys factor of 1.5, which is only for information. The two states' parabolas cross 3.4 eV up, which is the classical barrier to capture without light. Any error in HSE06's gap passes into these energies. This isn't the light of a transition within Ag's own d or f shells, which wasn't calculated. With so little relaxation the barrier can't be told from noise either. In our tests in GaN, this method's emission peaks were 0.15 to 0.9 eV too low.", "Where Ag has a partly filled d or f shell, its levels are less sure, since r²SCAN misplaces such a shell. The spin isn't settled, since in the first supercell, with one unpaired electron the charge of 0 lies only about 0.03 eV higher than with three; and with no unpaired electrons the charge of −1 lies only about 0.01 eV higher than with two; and with three unpaired electrons the charge of −2 lies only about 0.03 eV higher than with one.", "At a charge of −4, where it isn't stable, the last carriers may be the band's own, which only so small a cell holds near the defect. The size correction reaches 1.5 eV in the first supercell, so the energy at a charge of −4 is less sure. Each charge's spin was chosen at a k-point that splits degenerate levels, and in PBEsol unless another came close there, so a higher one may be the true one. Only the nearest neighbours are listed, so longer bonds may be left out.", "The functionals r²SCAN+rVV10, HSE06 and DD-RSH-CAM agree that this defect can turn negative (an acceptor level), and that it is stable at a charge of 0, −1 and −2. A level counts here however deep it is, and needn't dope the crystal. Of the levels that can be compared, (−1/−2) differs most: r²SCAN+rVV10, HSE06 and DD-RSH-CAM put it 76%, 83% and 80% of the way up their gaps, and differ by 7% of the gap. These results aren't independent: each hybrid starts from r²SCAN+rVV10's structures and spins and tries no other charge, and r²SCAN+rVV10 takes HSE06's band edges.", "Across a series of dopants on Mo's site in this crystal, r²SCAN+rVV10, HSE06 and DD-RSH-CAM agree on the trend of the levels that all three give as values. Among 20 dopants, 224 pairs of those levels have the same charges and lie at least 5% of the gap apart in some functional, and all three put 224 of these pairs in the same order. That leaves out any level that one of them doesn't settle, on which they may agree less. On whether a dopant can turn positive, negative, both or neither anywhere in the gap, they agree for 19 of the 20 whose stable charges all three give.", "The remaining notes are on the crystal's structure and ground state.", "At its size, the gap in r²SCAN+rVV10 is typically 20 to 40% too narrow, by our tests, and can be under half the real one."]}, "run_times": {"this_property": ["Our DFT code, r²SCAN single point, 2 runs (6 atoms): 4 s (98 k-points) and 9 s (432 k-points) on 4 vCPUs (Intel Xeon).", "Our DFT code, r²SCAN single point with band energies, 4 runs (6 atoms): from 7 s (98 k-points, bands at 8 k-points) to 11 s (98 k-points, bands at 79 k-points) on 4 vCPUs (Intel Xeon), summing to 34 s.", "Our DFT code, HSE06 single point with band energies (6 atoms, 243 k-points, bands at 4 k-points): 47 s on 16 vCPUs (Intel Xeon).", "Our DFT code, r²SCAN DFPT Γ-point phonons, permittivity and Born charges with their ground state (6 atoms, 243 k-points, further k-points of its own for the field's response): 12 s on 16 vCPUs (Intel Xeon).", "pydefect, finite-size charge corrections, 41 runs: 2 to 3 s each on 4 vCPUs, summing to 85 s.", "Its runs, timed or not, include those on the perfect crystal, and any on an element, but not those behind its hull of competing phases."]}}